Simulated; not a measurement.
{"formula": "CaMgSn6", "space_group": "P4/mmm", "property": "plasma frequency and Fermi velocity", "method": {"name": "r²SCAN", "program": "The DFT code and BoltzTraP2 26.3.1", "known_error": "In our tests on 28 metals, its plasma frequencies missed the measured ones by 13% in the median and were mostly too high, most of all in the magnets Fe and FeSn, at 1.7 and 2.6 times the measured."}, "notes": ["BoltzTraP2 interpolated the bands from 4200 irreducible k-points. The sums over the Fermi surface are at 300 K, without spin–orbit coupling. The plasma frequency is Drude's, unscreened. All electrons are taken to have one mean free path λ, which isn't calculated. Correlations that make electrons heavier are left out.", "The remaining notes are on the crystal's structure and ground state.", "r²SCAN puts grey tin, the reference for Sn, about 0.1 eV per atom too far below white tin, the metal (against the real difference in Mehl et al., arXiv:2010.07168). So a metal's formation energy can be about 0.1 eV too high for each Sn atom, as our fit to measured intermetallics also finds, with a wide scatter. That changes its energy above the hull only where elemental Sn is a competing phase."], "structure": {"cell": {"a": 4.71, "c": 9.423}, "sites": [["Ca", "1a", 0, 0, 0], ["Mg", "1b", 0, 0, 0.5], ["Sn", "1c", 0.5, 0.5, 0], ["Sn", "1d", 0.5, 0.5, 0.5], ["Sn", "4i", 0, 0.5, 0.2586]], "relaxed_in": "r²SCAN", "starting_structure": "a calculated one from the Alexandria database"}, "values": {"plasma_frequency_eV": 5.76, "rms_fermi_velocity_1e5_m_per_s": 9.52, "resistivity_times_mean_free_path_1e-16_ohm_m2": 15.4, "lowest_plasma_frequency_eV": 5.73, "highest_plasma_frequency_eV": 5.81, "resistivity_times_mean_free_path_along_best_axis_1e-16_ohm_m2": 15.1, "resistivity_times_mean_free_path_along_worst_axis_1e-16_ohm_m2": 15.6}, "ground_state": {"method": "r²SCAN", "program": "dft", "energy_above_hull_meV_per_atom": 135, "magnetic_order": "none"}, "notes_on_the_results": {"notes": ["The plasma frequency is 5.73 eV in the ab plane and 5.81 along c, with a root mean square of 5.76. On their own k-mesh, these sums have 0.37 states per eV and atom at the Fermi level.", "The resistivity times λ is 15.6 × 10⁻¹⁶ Ω m² in the ab plane and 15.1 along c, with a harmonic mean of 15.4."]}, "run_times": {"this_property": ["r²SCAN single point with band energies, 2 runs (8 atoms, 216 k-points): 16 s (bands at 50 k-points) and 21 s (bands at 105 k-points) on 4 vCPUs.", "r²SCAN single point with band energies, 10 runs (8 atoms, 216 k-points): from 9 s (bands at 252 k-points) to 60 s (bands at 2,100 k-points) on 16 vCPUs (AMD EPYC), summing to 3.8 min.", "BoltzTraP2, band interpolation and Boltzmann transport, 5 runs (8 atoms): from 12 s (7 bands, 50 irreducible k-points) to 35 s (7 bands, 1,617 irreducible k-points) on 4 vCPUs (Intel Xeon), summing to 92 s.", "BoltzTraP2, band interpolation and Boltzmann transport (8 atoms, 7 bands, 4,200 irreducible k-points): 91 s on 32 vCPUs (AMD EPYC).", "Together these used 2.0 vCPU-hours."]}}